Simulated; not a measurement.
{"material": "amorphous Ge₃₄Se₅₁Te₁₅", "nominal_atomic_percent": {"Ge": 34.0, "Se": 51.0, "Te": 15.0}, "how_its_cells_were_made": "A learned potential (a NEP) cooled 6 melts of about 100 atoms (starting temperature 1200 K) at 0.7 K/ps, under 0.3 GPa, and another, PET-MAD, annealed them. VASP, in r²SCAN+rVV10 without spin, then relaxed each glass's atoms and volume at 0 K. The melts were cooled under a load, which was chosen to bring six trial glasses near their measured densities. So fast a quench leaves more disorder than a real glass has, and the composition may really crystallise or unmix.", "cells": 6, "density": {"method": "The volume that VASP's r²SCAN+rVV10 gave after the learned potential's quench.", "known_error": "It was about 4% under the measured density in 32 chalcogenide glasses and films.", "g_per_cm3": 4.55}, "thermal_conductivity": {"method": "Calculated by the harmonic theory of Allen and Feldman, in r²SCAN+rVV10 without spin, by our plane-wave PAW DFT code. That relaxed each cell's atoms again at its volume, to 0.003 eV/Å, and found its force constants by perturbation theory, at 300 eV and Γ. They were interpolated to 4×4×4 wavevectors, with the long-ranged forces of the Born charges. A mode's diffusivity sums its couplings to the others by the heat flux, and we gave that sum's delta function a Gaussian's standard deviation of 0.38 meV, which is four spacings of the lower half of the modes. The modes have Bose–Einstein statistics, and the structure is frozen at every temperature. Anharmonicity, the long free paths of sound waves, any electrons' heat and a film's interfaces are left out.", "known_error": "It usually reads low, and it failed its check on changes. For about 35 chalcogenide glasses and films at room temperature, it gave a median of about 0.75 of the measured value, and 0.6 to 1.15 for eight in ten. Most bulk selenides read about 0.7, as did Ge₂Sb₂Te₅, the best-measured film, while one laboratory's films and two Te-rich glasses mostly read high. It followed the changes among bulk Ge–Ga–Se glasses, but among like tellurides it did worse than assuming none. Other temperatures are unchecked, and many such glasses soften or crystallise below 600 K.", "numerical_tests": "In tests on about ten chalcogenide cells, another k-point moved the value at 300 K by up to 4%, and the recommended 500 eV by about 1% at most. Leaving out the Born charges' forces lowered it by 2 to 6%. VASP's force constants, with our own sum, gave 7% more in one cell. Twice the atoms moved GeSe₂'s by −1 ± 3%.", "at_300_k_w_per_m_k": 0.147, "its_standard_error_over_the_cells": 0.002, "by_cell_at_300_k_w_per_m_k": {"1": 0.141, "2": 0.153, "3": 0.146, "4": 0.15, "5": 0.14, "6": 0.149}, "thermal_diffusivity_at_300_k_mm2_per_s": 0.114, "by_temperature_w_per_m_k": {"100 K": 0.131, "150 K": 0.14, "200 K": 0.144, "250 K": 0.145, "300 K": 0.147, "400 K": 0.148, "500 K": 0.148, "600 K": 0.149}}, "minimum_thermal_conductivity": {"method": "Cahill and Pohl's formula, for comparison, with the speeds of sound from Voigt's averages of VASP's r²SCAN+rVV10 elastic constants. For those a learned potential proposed how the ions follow a strain.", "known_error": "It reads high. For about 35 chalcogenides, the value at 300 K was a median 1.3 times the measured one, and 1.1 to 2.1 for eight in ten. Such cells' Young's moduli average about 14% under the measured ones, so the speeds are probably a little low.", "longitudinal_and_transverse_speeds_km_per_s": [2.33, 1.27], "at_300_k_w_per_m_k": 0.27, "at_high_temperature_w_per_m_k": 0.28}, "thermodynamics": {"method": "Our harmonic sums over the same r²SCAN+rVV10 modes of our DFT code, at constant volume.", "known_error": "They weren't checked against measurements. They leave out anharmonicity, expansion, the glass transition and the configurational entropy.", "heat_capacity_j_per_g_k": {"100 K": 0.207, "150 K": 0.246, "200 K": 0.265, "250 K": 0.275, "300 K": 0.281, "400 K": 0.288, "500 K": 0.291, "600 K": 0.293}, "vibrational_entropy_at_300_k_j_per_k_and_mole_of_atoms": 41.3, "zero_point_energy_mev_per_atom": 26.6}, "vibrations": {"method": "Our sums over the same harmonic r²SCAN+rVV10 modes and Allen–Feldman diffusivities of our DFT code, with the cells pooled. A participation ratio is 1 where all atoms share a mode's energy equally.", "known_error": "They weren't checked against measurements. In four cells of various glasses, VASP's wavenumbers agreed within about 5 cm⁻¹ (root mean square). So small a cell describes the lowest band poorly, and overstates a localised mode's participation ratio.", "columns": ["per cent of the modes", "their mean diffusivity in mm²/s", "per cent of the conductivity at 300 K", "their mean participation ratio at Γ", "per cent of the infrared intensity at Γ, by the Born charges of every cell"], "by_wavenumber_per_cm": {"0 to 20": [2.4, 0.48, 10.7, 0.32, 0.3], "20 to 40": [8.0, 0.292, 21.4, 0.42, 0.7], "40 to 60": [10.7, 0.207, 20.2, 0.44, 1.7], "60 to 80": [12.0, 0.157, 17.2, 0.45, 2.8], "80 to 100": [10.9, 0.124, 12.2, 0.43, 3.7], "100 to 120": [7.6, 0.086, 5.9, 0.36, 3.7], "120 to 140": [4.5, 0.054, 2.2, 0.25, 2.9], "140 to 160": [3.4, 0.022, 0.7, 0.13, 3.6], "160 to 180": [4.5, 0.021, 0.8, 0.13, 5.5], "180 to 200": [5.1, 0.024, 1.0, 0.14, 6.7], "200 to 220": [4.8, 0.019, 0.8, 0.12, 8.1], "220 to 240": [5.2, 0.021, 0.9, 0.12, 13.1], "240 to 260": [5.8, 0.047, 2.2, 0.17, 19.8], "260 to 280": [5.4, 0.042, 1.8, 0.17, 13.2], "280 to 300": [6.1, 0.029, 1.4, 0.15, 8.5], "300 to 320": [3.6, 0.02, 0.6, 0.1, 5.7], "320 to 340": [0.2, 0.0, 0.0, 0.03, 0.2]}}, "dielectric_response": {"method": "Perturbation theory in r²SCAN+rVV10 by our DFT code, on one shifted k-point, with the ions' part from the harmonic modes at Γ. One soft mode can dominate that part in a cell, so these are medians over every cell.", "known_error": "These weren't checked against measurements, and defect levels in a quenched cell's gap can inflate them. In 99 chalcogenide cells the electronic constant was a median 6% above that of a method in VASP, and the static one 9%. In cells 2, 3 and 6, the program warned that the k-points may be too few for this response.", "electronic_dielectric_constant": 8.29, "static_dielectric_constant": 12.9, "mean_born_charges_e": {"Ge": 2.35, "Se": -1.42, "Te": -0.51}}, "run_times": ["r²SCAN+rVV10 relaxation, perturbation theory with a field and Allen–Feldman sums in our DFT code, 6 runs (100 atoms): 1,015 to 1,195 s each on 16 vCPUs (AMD EPYC)."]}